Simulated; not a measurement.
{"formula": "Cs2PaCl7", "space_group": "C2/c", "property": "relaxed structure and formation energy", "method": {"name": "r²SCAN+rVV10", "program": "dft", "known_error": "On compounds of Pa to Cm in our tests, with or without rVV10, it missed over 50 measured formation enthalpies by 0.07 to 0.08 eV per atom and 147 volumes by 2.2% on average. Its competing phases and elements may have used any of our builds. Put on one zero, their energies agreed within 0.13 meV per atom in nine of ten, but about one magnetic run in fifty ended in another state."}, "notes": ["The values with spin–orbit coupling rest on a further run, with no atom moved. All the others leave it out. With Pa to Cm we haven't tested the coupling's effect on the formation energy against measurement, and it can differ much between functionals and between programs.", "The hull is built from a list of measured and predicted phases of these elements, in the same method. Most of those were relaxed by a learned potential and then loosely by DFT, which in a few left the potential's cell as it was.", "In our tests the cohesive energies of Th to Cm missed by up to 1 eV per atom.", "A label such as Cl1 counts that element's sites, in the structure's order.", "The formation energy is relative to bcc Cs, tetragonal Pa and Cl₂ molecules.", "Our list of phases has no other structure of this formula, so none was compared.", "Few compounds of Pa have been made, so a missing competing phase is likelier than usual.", "Protactinium has no stable isotope, so this crystal is radioactive.", "Where empty 5f levels set the gap, that in r²SCAN+rVV10 can be far narrower than a hybrid functional's, and we haven't tested it against measurement.", "With spin–orbit coupling a gap in r²SCAN+rVV10 is usually too narrow, so it needn't be nearer the real one than the gap without."], "caution": "Some of these results are doubtful; see the notes after them.", "values": {"formation_energy_eV_per_atom": -2.306, "energy_above_hull_meV_per_atom": 18, "cohesive_energy_eV_per_atom": 4.07, "band_gap_eV": 2.36, "gap_is_direct": true, "least_direct_gap_eV": 2.36, "density_g_per_cm3": 3.99, "volume_Å3_per_atom": 30.98, "magnetic_order": "none", "formation_energy_with_spin_orbit_eV_per_atom": -2.314, "band_gap_with_spin_orbit_eV": 2.15, "least_direct_gap_with_spin_orbit_eV": 2.15, "dimensions_of_bonding": 3, "is_polar": false, "nearest_neighbours_Å": {"Pa–Cl": 2.6, "Cs–Cl": 3.43}, "neighbours": {"Cs": "9 Cl at 3.43 to 3.78 Å [2 more Cl at 4.31 to 4.40 Å]", "Pa": "7 Cl at 2.60 to 2.77 Å", "Cl1": "1 Pa at 2.77 Å and 4 Cs (2 at 3.48 and 2 at 3.78 Å)", "Cl2": "1 Pa at 2.61 Å and 2 Cs at 3.43 and 3.54 Å", "Cl3": "1 Pa at 2.66 Å and 2 Cs at 3.51 and 3.58 Å", "Cl4": "1 Pa at 2.60 Å and 3 Cs (1 at 3.43, 1 at 3.53 and 1 at 3.72 Å)"}, "lowest_mixture_of_other_formulas": [{"formula": "CsPaCl6", "space_group": "C2/c", "share_of_atoms": 0.8, "formation_energy_eV_per_atom": -2.32, "structure_is_by_analogy": true}, {"formula": "CsCl", "space_group": "Pm-3m", "share_of_atoms": 0.2, "formation_energy_eV_per_atom": -2.341, "structure_is_from": "the Materials Project"}], "energy_above_that_mixture_meV_per_atom": 18}, "structure": {"cell": {"a": 18.144, "b": 8.696, "c": 10.989, "beta": 134.39}, "sites": [["Cs", "8f", 0.1652, -0.0171, 0.2039], ["Pa", "4e", 0, 0.5672, 0.25], ["Cl", "4e", 0, 0.8856, 0.25], ["Cl", "8f", 0.0801, 0.3497, 0.0505], ["Cl", "8f", 0.1152, 0.3233, 0.4365], ["Cl", "8f", 0.1741, 0.3753, 0.8437]], "relaxed_in": "r²SCAN+rVV10", "before_relaxation": {"source": "a calculated one from the Alexandria database", "space_group": "C2/c", "cell": {"a": 18.401, "b": 8.882, "c": 12.774, "beta": 131.24}, "sites": [["Cs", "8f", 0.186, 0.0583, 0.2788], ["Pa", "4e", 0, 0.6036, 0.25], ["Cl", "4e", 0, 0.9042, 0.25], ["Cl", "8f", 0.0872, 0.3465, 0.0105], ["Cl", "8f", 0.113, 0.3589, 0.3783], ["Cl", "8f", 0.154, 0.3355, 0.7829]]}}, "notes_on_the_results": {"notes": ["DFT reaches this structure both by itself and after a learned potential has taken the relaxation's first steps. No distortion of lower symmetry was looked for, except any that an order of spins or orbitals brings, so the crystal may be unstable against one.", "The crystal's relaxation moved far from the starting structure.", "No moments survive from a start with parallel spins.", "The band gap is direct, at a point near k = (0, 0.67, 0). The conduction bands are as low at the zone-boundary point k = (0.5, 0.5, 0), to within 0.01 eV. Here k is in the reciprocal axes of the conventional cell."]}, "run_times": {"relaxation_and_ground_state": ["The learned potential PET-MAD, first guess at the structure, which DFT may not use (20 atoms): 20 s on 4 vCPUs (AMD EPYC).", "r²SCAN+rVV10 single point, 3 runs (20 atoms): from 13 s to 20 s (both of those: 16 k-points, spin-polarised) on 16 vCPUs (Intel Xeon), summing to 52 s.", "r²SCAN+rVV10 single point (20 atoms, 16 k-points): 29 s on 4 vCPUs (Intel Xeon).", "r²SCAN+rVV10 relaxation, 3 runs (20 atoms): from 4 s (16 k-points, 2 steps) to 21 s (16 k-points, 7 steps) on 16 vCPUs, summing to 37 s.", "r²SCAN+rVV10 single point with band energies, 2 runs (20 atoms, 18 k-points): 19 s (bands at 33 k-points) and 26 s (bands at 48 k-points) on 16 vCPUs (Intel Xeon).", "r²SCAN+rVV10+SOC single point with band energies, 2 runs (20 atoms, 16 k-points): 25 s (bands at 12 k-points) and 31 s (with a search for the band edges over many further k-points) on 16 vCPUs (Intel Xeon).", "Together these used 54 vCPU-minutes."]}}